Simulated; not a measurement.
{"formula": "TiFeGe2", "space_group": "P4/nmm", "property": "magnetic ordering temperature, exchange couplings and magnons", "method": {"name": "r²SCAN linear response, with a classical Monte Carlo", "program": "The DFT code and UppASD 6.0.2"}, "notes": ["These values belong to the calculated collinear order, which may well not be the real one, and another order would have others.", "The spins are turned slightly, with all the electrons free to relax, and the energy is mapped on E = −Σ J e·e over pairs of unit vectors, so a positive J favours parallel spins.", "The Curie–Weiss temperature is much rougher than an ordering temperature, and can have the wrong sign where couplings compete.", "A coupling's neighbours are the number of such pairs that an atom of its first site has, on average.", "The remaining notes are on the crystal's structure and ground state.", "r²SCAN puts the magnetic metals Cr, Fe and Co too low in energy beside many of their compounds, so one that has been made can seem unstable, most of all where that element is among its competing phases.", "r²SCAN can give a metal moments that are too large, or that the real one lacks, and can choose the wrong order."], "caution": "Some of these results are doubtful; see the notes after them.", "values": {"neel_temperature_K": 780, "mean_field_temperature_K": 1650, "curie_weiss_temperature_K": 1620, "model_keeps_the_order": true, "magnon_bandwidth_meV": 721, "mean_spins_with_what_they_induce_μB": {"Fe": 2.79}, "chief_couplings": [{"pair": "Fe–Fe", "distance_Å": 2.57, "neighbours": 4, "spins": "parallel", "J_meV": 120.0}, {"pair": "Fe–Fe", "distance_Å": 3.64, "neighbours": 4, "spins": "parallel", "J_meV": -13.1}, {"pair": "Fe–Fe", "distance_Å": 5.14, "neighbours": 4, "spins": "parallel", "J_meV": -7.8}, {"pair": "Fe–Fe", "distance_Å": 5.75, "neighbours": 8, "spins": "parallel", "J_meV": 4.0}, {"pair": "Fe–Fe", "distance_Å": 7.71, "neighbours": 4, "spins": "parallel", "J_meV": -5.0}, {"pair": "Fe–Fe", "distance_Å": 10.71, "neighbours": 8, "spins": "opposed", "J_meV": -1.2}, {"pair": "Fe–Fe", "distance_Å": 10.71, "neighbours": 8, "spins": "opposed", "J_meV": 0.2}]}, "structure": {"origin_choice": 2, "cell": {"a": 3.636, "c": 9.042}, "sites": [["Ti", "2c", 0.25, 0.25, 0.2721], ["Fe", "2a", 0.75, 0.25, 0], ["Ge", "2b", 0.75, 0.25, 0.5], ["Ge", "2c", 0.25, 0.25, 0.8108]], "relaxed_in": "r²SCAN", "starting_structure": "a guess, made by putting other elements into a known structure and scaling its cell"}, "ground_state": {"method": "r²SCAN", "program": "dft", "energy_above_hull_meV_per_atom": 35, "magnetic_order": "antiferromagnetic"}, "notes_on_the_results": {"notes": ["In this calculation it is a metal.", "All of one atom's couplings add up to: Fe +427 meV. In such a sum each counts as positive where it favours this order. The model fades them out between 12 and 24 Å, and each sum is of the faded ones, though the chief couplings are given whole. In the model, parallel spins lie 3.7 meV per spin above this order, with the structure held.", "In the model this order is stable against every small turn, so no spiral, canting or other order lies lower.", "In one direction its order has next to no stiffness, since its layers or chains are hardly coupled or since couplings cancel, and a lone layer or chain of such spins never quite orders. So the Monte Carlo's figure is only an estimate: the temperature at which the order spreads across the finite sample that was simulated, or across one of its layers. Whether and where the real crystal orders would depend on its anisotropy and on quantum fluctuations, which are left out.", "The magnons are from linear spin-wave theory without anisotropy, and long waves travel at 8.0 km/s in the fastest direction. The long waves' speed in the slowest direction couldn't be settled. But the long waves depend too much on distant couplings for that to be given as a value. The higher magnons would be broadened by the electrons' spin flips.", "The response is on a k-mesh of 400 points, with a smearing of 0.1 eV.", "A metal's distant couplings converge slowly. In our test on 142 metals of up to 16 atoms, by the force theorem, a k-mesh 1.5 times as fine, with the couplings faded out by 36 Å, changed the mean-field temperature by a median 1%. It changed those stiffnesses and magnon speeds that we would give as values by a median 3%, and one in ten by over 14%, and it reversed the order's stability against small turns in 9 of the metals."]}, "run_times": {"this_property": ["r²SCAN single point (16 atoms, 64 k-points, spin-polarised, light settings): 12 s on 4 vCPUs (Intel Xeon).", "r²SCAN single point with exchange couplings (16 atoms, 400 k-points, spin-polarised): 6.8 min on 8 vCPUs (Intel Xeon).", "UppASD, classical Heisenberg Monte Carlo temperature scan with the model's ground state and spin waves (4 spins and 2,000 couplings per cell, supercells of some thousands of spins): 14 min on 2 vCPUs (AMD EPYC).", "Together these used 84 vCPU-minutes."]}}